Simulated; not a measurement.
{"formula": "Sr2Rh3IrSn4", "space_group": "P-4m2", "property": "optical response and colour of a metal", "method": {"name": "r²SCAN", "program": "dft", "known_error": "In our tests on 21 metals, its reflectance near 633 nm missed the measured one by 4 percentage points in the median, but by 19 to 28 in copper, TiN and AuAl₂, and in an earlier test by 38 in VN."}, "notes": ["The spectrum is that of independent particles, without local fields or spin–orbit coupling. The free electrons' damping isn't calculated, but taken as 0.1 eV. The transitions between bands are smeared by 0.1 eV, and their lifetimes, which would smooth peaks and dips, are left out.", "A reflectance is a flat surface's at normal incidence, and the colour is that of its mirror reflection in daylight. They and ε are means over polarisations. The film is free-standing and has that mean ε, and the sunlight is AM1.5G. The sphere is far smaller than the wavelength, and a value for a range is a mean over photon energy.", "The lowest plasmon is taken as the first energy at which ε₁ rises through zero with an ε₂ under 2, or under 5 if that zero is sharp. The strongest peak of energy loss can lie far higher. Over 8 eV ε₁ often grazes zero, so the plasmon can be many eV wide, and another zero could have counted. Its energy hasn't been tested against measurement."], "structure": {"cell": {"a": 4.52, "c": 10.843}, "sites": [["Sr", "2g", 0, 0.5, 0.2437], ["Rh", "1a", 0, 0, 0], ["Rh", "2g", 0, 0.5, 0.6295], ["Ir", "1b", 0.5, 0.5, 0], ["Sn", "1c", 0.5, 0.5, 0.5], ["Sn", "1d", 0, 0, 0.5], ["Sn", "2g", 0, 0.5, 0.8737]], "relaxed_in": "r²SCAN", "starting_structure": "a calculated one from the Alexandria database"}, "values": {"unscreened_plasma_energy_of_free_electrons_eV": 3.67, "least_unscreened_plasma_energy_over_polarisations_eV": 2.29, "polarisation_of_plasmon_and_onset": "across c", "lowest_plasmon_eV": 12.31, "interband_onset_eV": null, "reflectance_percent": {"450 nm": 46, "550 nm": 55, "633 nm": 57, "650 nm": 60}, "permittivity_at_633_nm": {"ε1": -5.4, "ε2": 12}, "interband_ε2": {"0.5 eV": 93, "0.75 eV": 45, "1 eV": 40, "1.25 eV": 28, "1.5 eV": 20, "2 eV": 12, "3 eV": 7.4, "5 eV": 5.7}, "plasmonic_quality_−ε1/ε2_at_633_nm": 0.47, "colour_CIELAB": {"L*": 78, "a*": -1, "b*": 8, "C*": 8}, "sunlight_absorbed_by_an_opaque_piece_percent": 38, "daylight_through_a_10_nm_film_percent": 36, "width_of_hyperbolic_range_eV": 0.0, "absorption_of_a_small_sphere_in_water_um2_per_um3": {"400 to 700 nm": 28, "700 to 1350 nm": 5.4}, "mean_interband_ε2_from_800_to_2500_nm": 41}, "ground_state": {"method": "r²SCAN", "program": "dft", "energy_above_hull_meV_per_atom": 12, "magnetic_order": "none"}, "notes_on_the_results": {"notes": ["The free electrons' plasma energy is 3.67 eV (4.2 across c and 2.3 along c). The plasmon is given for light polarised across c, where the crystal conducts best. That polarisation's ε₁ first rises through zero at 3.84 eV, but with an ε₂ of 5.0 that is too damped to count as a plasmon. With such a loss a zero counts only if its width is under a fifth of its energy, and this one's width is 1.80 eV. The lowest zero that is sharp, or has little loss, is the plasmon at 12.31 eV.", "Up to 8 eV, the mean ε₂ of the transitions between bands has a local peak of 6.2 at 5.3 eV. For light polarised across c, the ε₂ of the transitions between bands is already over 1 at 0.3 eV, the lowest energy that is looked at, so no onset is given. A clear window, in which it stays under 1 just above the plasmon, is looked for only where the plasmon lies under 5 eV.", "At 633 nm, depending on the polarisation, it reflects 56% across c and 61% along c, a contrast of 5 points.", "Between 0.5 and 5 eV, a small sphere of it in water absorbs with its most prominent peak at 3.65 eV, where its cross-section for each volume is 53 μm² per μm³ and ε is −0.81 + 5.4i for the polarisation that absorbs most. The sphere's plasmon needs ε₁ near −3.5 and a small ε₂.", "From 5.44 eV to 6.06 eV, ε₁ is negative for one polarisation and positive for another, and that is the widest of several such stretches. But to count as hyperbolic it has to be larger in size than ε₂ in both, and no such range is 0.05 eV wide. Within that stretch it comes nearest at 5.80 eV, where ε is 1.5 + 6.2i across c and −0.45 + 5.3i along c."]}, "run_times": {"this_property": ["r²SCAN single point with independent-particle optics (10 atoms, 256 k-points, 128-point k-mesh for the optics, 169 bands, k·p interpolation between the k-points): 2.4 min on 4 vCPUs (AMD EPYC)."]}}